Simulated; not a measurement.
{"series": "Ions by the loss of SMe from MCl(SMe), in the gas", "what_changes": "the central atom, M", "about": "These values are gathered from the members' own records, and the series may have further members that aren't given here. A pair of members is compared in the methods that have both. The methods disagree on it if two put it in opposite orders, each by more than any stated margin, and it's otherwise too close to tell if one is within that margin. Signs are counted likewise. A percentage is null where the mean size is within the margin. Agreement between methods doesn't show that they're right.", "quantities": [{"quantity": "the threshold at 0 K of dissociative attachment, with the electron on what is lost, in eV", "methods_and_checks": ["A threshold is the least energy that an electron has to bring for the parts at rest, with no barrier or resonance calculated, and a negative one means that the step gives out energy. Single points in PySCF, in a triple-zeta basis with diffuse functions (quadruple zeta for CCSD(T)), on ωB97X-D3(BJ) structures, with a shared spin–orbit shift and, unless the value is vertical, zero-point energy. A member may never have been made. Each ion has the lowest form that any start reached. Other isomers weren't searched for, and may lie lower. Thresholds of attachment aren't checked against measurements."], "members": [{"member": "e⁻ + MgCl(SMe) → MgCl + SMe⁻", "ωB97M-V": 1.42, "PBE0-D3(BJ)": 1.34, "r²SCAN-D4": 1.32, "B2GP-PLYP-D3(BJ)": 1.39, "CCSD(T)": 1.4}, {"member": "e⁻ + AlCl(SMe) → AlCl + SMe⁻", "ωB97M-V": -0.2, "PBE0-D3(BJ)": 0.2, "r²SCAN-D4": 0.34, "B2GP-PLYP-D3(BJ)": 0.07, "CCSD(T)": -0.05}, {"member": "e⁻ + SeCl(SMe) → SeCl + SMe⁻", "ωB97M-V": 0.59, "PBE0-D3(BJ)": 0.78, "r²SCAN-D4": 0.76, "B2GP-PLYP-D3(BJ)": 0.68, "CCSD(T)": 0.61}, {"member": "e⁻ + TeCl(SMe) → TeCl + SMe⁻", "ωB97M-V": 0.36, "PBE0-D3(BJ)": 0.56, "r²SCAN-D4": 0.51, "B2GP-PLYP-D3(BJ)": 0.47, "CCSD(T)": 0.38}], "agreement": {"margin": 0.05, "all methods": {"on_each_member's_sign": {"agree": 3, "disagree": 1}, "on_each_pair's_order": {"agree": 6, "disagree": 0}}, "PBE0-D3(BJ) against ωB97M-V": {"on_each_member's_sign": {"agree": 3, "disagree": 1}, "on_each_pair's_order": {"agree": 6, "disagree": 0}, "mean_difference": 0.178, "mean_absolute_difference_as_percent_of_the_mean_size": 33.9, "mean_absolute_difference_in_changes_between_members_as_percent_of_their_mean_size": 28.5}, "r²SCAN-D4 against ωB97M-V": {"on_each_member's_sign": {"agree": 3, "disagree": 1}, "on_each_pair's_order": {"agree": 6, "disagree": 0}, "mean_difference": 0.19, "mean_absolute_difference_as_percent_of_the_mean_size": 37.4, "mean_absolute_difference_in_changes_between_members_as_percent_of_their_mean_size": 38.1}, "B2GP-PLYP-D3(BJ) against ωB97M-V": {"on_each_member's_sign": {"agree": 3, "disagree": 1}, "on_each_pair's_order": {"agree": 6, "disagree": 0}, "mean_difference": 0.11, "mean_absolute_difference_as_percent_of_the_mean_size": 19.5, "mean_absolute_difference_in_changes_between_members_as_percent_of_their_mean_size": 18.1}, "CCSD(T) against ωB97M-V": {"on_each_member's_sign": {"agree": 3, "disagree": 0, "too_close_to_tell": 1}, "on_each_pair's_order": {"agree": 6, "disagree": 0}, "mean_difference": 0.0425, "mean_absolute_difference_as_percent_of_the_mean_size": 8.2, "mean_absolute_difference_in_changes_between_members_as_percent_of_their_mean_size": 10.0}}}, {"quantity": "the threshold at 0 K of dissociative ionisation, in eV", "methods_and_checks": ["A threshold is the least energy that an electron has to bring for the parts at rest, with no barrier or resonance calculated, and a negative one means that the step gives out energy. Single points in PySCF, in a triple-zeta basis with diffuse functions (quadruple zeta for CCSD(T)), on ωB97X-D3(BJ) structures, with a shared spin–orbit shift and, unless the value is vertical, zero-point energy. A member may never have been made. Each ion has the lowest form that any start reached. Other isomers weren't searched for, and may lie lower. The check that follows covers only the members that are marked as within it. On 16 measured thresholds of dissociative ionisation (of halomethanes, three hydrides and three carbonyls), ωB97M-V is off by a mean of 0.25 eV (2.1%), which passes the limit of 3% that was set beforehand, as do its trends."], "members": [{"member": "e⁻ + MgCl(SMe) → MgCl⁺ + SMe + 2 e⁻", "ωB97M-V": 10.84, "PBE0-D3(BJ)": 10.86, "r²SCAN-D4": 10.8, "B2GP-PLYP-D3(BJ)": 10.87, "CCSD(T)": 10.9}, {"member": "e⁻ + AlCl(SMe) → AlCl⁺ + SMe + 2 e⁻", "ωB97M-V": 10.88, "PBE0-D3(BJ)": 11.02, "r²SCAN-D4": 11.01, "B2GP-PLYP-D3(BJ)": 10.93, "CCSD(T)": 11.01}, {"member": "e⁻ + SeCl(SMe) → SeCl⁺ + SMe + 2 e⁻", "ωB97M-V": 11.72, "PBE0-D3(BJ)": 11.75, "r²SCAN-D4": 11.69, "B2GP-PLYP-D3(BJ)": 11.68, "CCSD(T)": 11.75}, {"member": "e⁻ + TeCl(SMe) → TeCl⁺ + SMe + 2 e⁻", "ωB97M-V": 11.04, "PBE0-D3(BJ)": 11.08, "r²SCAN-D4": 10.99, "B2GP-PLYP-D3(BJ)": 11.01, "CCSD(T)": 11.04}], "agreement": {"margin": 0.05, "all methods": {"on_each_member's_sign": {"agree": 4, "disagree": 0}, "on_each_pair's_order": {"agree": 4, "disagree": 0, "too_close_to_tell": 2}}, "PBE0-D3(BJ) against ωB97M-V": {"on_each_member's_sign": {"agree": 4, "disagree": 0}, "on_each_pair's_order": {"agree": 5, "disagree": 0, "too_close_to_tell": 1}, "mean_difference": 0.0575, "mean_absolute_difference_as_percent_of_the_mean_size": 0.5, "mean_absolute_difference_in_changes_between_members_as_percent_of_their_mean_size": 13.2}, "r²SCAN-D4 against ωB97M-V": {"on_each_member's_sign": {"agree": 4, "disagree": 0}, "on_each_pair's_order": {"agree": 4, "disagree": 0, "too_close_to_tell": 2}, "mean_difference": 0.0025, "mean_absolute_difference_as_percent_of_the_mean_size": 0.6, "mean_absolute_difference_in_changes_between_members_as_percent_of_their_mean_size": 19.6}, "B2GP-PLYP-D3(BJ) against ωB97M-V": {"on_each_member's_sign": {"agree": 4, "disagree": 0}, "on_each_pair's_order": {"agree": 5, "disagree": 0, "too_close_to_tell": 1}, "mean_difference": 0.0025, "mean_absolute_difference_as_percent_of_the_mean_size": 0.3, "mean_absolute_difference_in_changes_between_members_as_percent_of_their_mean_size": 11.8}, "CCSD(T) against ωB97M-V": {"on_each_member's_sign": {"agree": 4, "disagree": 0}, "on_each_pair's_order": {"agree": 4, "disagree": 0, "too_close_to_tell": 2}, "mean_difference": 0.055, "mean_absolute_difference_as_percent_of_the_mean_size": 0.5, "mean_absolute_difference_in_changes_between_members_as_percent_of_their_mean_size": 15.0}}}, {"quantity": "the threshold at 0 K of dissociative attachment, with the electron on what remains, in eV", "methods_and_checks": ["A threshold is the least energy that an electron has to bring for the parts at rest, with no barrier or resonance calculated, and a negative one means that the step gives out energy. Single points in PySCF, in a triple-zeta basis with diffuse functions (quadruple zeta for CCSD(T)), on ωB97X-D3(BJ) structures, with a shared spin–orbit shift and, unless the value is vertical, zero-point energy. A member may never have been made. Each ion has the lowest form that any start reached. Other isomers weren't searched for, and may lie lower. Thresholds of attachment aren't checked against measurements."], "members": [{"member": "e⁻ + MgCl(SMe) → MgCl⁻ + SMe", "ωB97M-V": 1.6, "PBE0-D3(BJ)": 1.53, "r²SCAN-D4": 1.63, "B2GP-PLYP-D3(BJ)": 1.63, "CCSD(T)": 1.62}, {"member": "e⁻ + AlCl(SMe) → AlCl⁻ + SMe", "ωB97M-V": 1.59, "PBE0-D3(BJ)": 1.62, "r²SCAN-D4": 1.71, "B2GP-PLYP-D3(BJ)": 1.7, "CCSD(T)": 1.62}, {"member": "e⁻ + SeCl(SMe) → SeCl⁻ + SMe", "ωB97M-V": -0.01, "PBE0-D3(BJ)": 0.13, "r²SCAN-D4": 0.12, "B2GP-PLYP-D3(BJ)": 0.03, "CCSD(T)": -0.02}, {"member": "e⁻ + TeCl(SMe) → TeCl⁻ + SMe", "ωB97M-V": -0.15, "PBE0-D3(BJ)": -0.01, "r²SCAN-D4": -0.03, "B2GP-PLYP-D3(BJ)": -0.07, "CCSD(T)": -0.14}], "agreement": {"margin": 0.05, "all methods": {"on_each_member's_sign": {"agree": 2, "disagree": 0, "too_close_to_tell": 2}, "on_each_pair's_order": {"agree": 5, "disagree": 0, "too_close_to_tell": 1}}, "PBE0-D3(BJ) against ωB97M-V": {"on_each_member's_sign": {"agree": 2, "disagree": 0, "too_close_to_tell": 2}, "on_each_pair's_order": {"agree": 5, "disagree": 0, "too_close_to_tell": 1}, "mean_difference": 0.06, "mean_absolute_difference_as_percent_of_the_mean_size": 11.3, "mean_absolute_difference_in_changes_between_members_as_percent_of_their_mean_size": 10.8}, "r²SCAN-D4 against ωB97M-V": {"on_each_member's_sign": {"agree": 2, "disagree": 0, "too_close_to_tell": 2}, "on_each_pair's_order": {"agree": 5, "disagree": 0, "too_close_to_tell": 1}, "mean_difference": 0.1, "mean_absolute_difference_as_percent_of_the_mean_size": 11.9, "mean_absolute_difference_in_changes_between_members_as_percent_of_their_mean_size": 4.4}, "B2GP-PLYP-D3(BJ) against ωB97M-V": {"on_each_member's_sign": {"agree": 3, "disagree": 0, "too_close_to_tell": 1}, "on_each_pair's_order": {"agree": 5, "disagree": 0, "too_close_to_tell": 1}, "mean_difference": 0.065, "mean_absolute_difference_as_percent_of_the_mean_size": 7.8, "mean_absolute_difference_in_changes_between_members_as_percent_of_their_mean_size": 4.1}, "CCSD(T) against ωB97M-V": {"on_each_member's_sign": {"agree": 3, "disagree": 0, "too_close_to_tell": 1}, "on_each_pair's_order": {"agree": 5, "disagree": 0, "too_close_to_tell": 1}, "mean_difference": 0.0125, "mean_absolute_difference_as_percent_of_the_mean_size": 2.1, "mean_absolute_difference_in_changes_between_members_as_percent_of_their_mean_size": 1.9}}}]}